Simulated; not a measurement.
{"formula": "Y2PtSe", "space_group": "R-3m", "property": "band gap", "method": {"name": "HSE06, without phonons or spin–orbit coupling", "program": "dft", "known_error": "In our tests HSE06 closed several narrow gaps, of up to 0.3 eV, and an optical one of 0.75 eV. A zero can also be false where the real crystal has a lower symmetry."}, "notes": ["The calculation keeps the crystal's symmetry, so it could miss a gap that needs orbitals or charges to order, or atoms to pair."], "structure": {"cell": {"a": 4.016, "c": 21.06}, "sites": [["Y", "6c", 0, 0, 0.2563], ["Pt", "3a", 0, 0, 0], ["Se", "3b", 0, 0, 0.5]], "relaxed_in": "r²SCAN", "starting_structure": "a calculated one from the Alexandria database"}, "values": {"band_gap_eV": 0.0, "band_gap_with_spin_orbit_eV": null}, "ground_state": {"method": "r²SCAN", "program": "dft", "energy_above_hull_meV_per_atom": 65, "band_gap_eV": 0.0, "band_gap_with_spin_orbit_eV": 0.0, "magnetic_order": "none"}, "notes_on_the_results": {"notes": ["HSE06 with spin–orbit coupling wasn't run, since so plain a metal would have no gap with it either.", "The remaining notes are on the crystal's structure and ground state.", "Another structure of this formula, one from Alexandria in space group Cmcm, lies 42 meV per atom below the crystal."]}, "run_times": {"this_property": ["HSE06 single point with band energies (4 atoms, 196 k-points, bands at 9 k-points): 11 s on 16 vCPUs (AMD EPYC).", "HSE06 single point (4 atoms, 196 k-points): 8 s on 16 vCPUs (AMD EPYC).", "Together these used 5.1 vCPU-minutes."]}}